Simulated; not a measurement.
{"formula": "Ba2TiO4", "space_group": "P2_1/c", "property": "point defect", "of": {"defect": "interstitial Ti"}, "method": {"name": "HSE06 supercell at one k-point, with the atoms relaxed from where r²SCAN left them after a search in PBEsol, and corrected for its size, with r²SCAN's changes of energy in a larger supercell of 112 atoms", "program": "VASP 6.6.1, with our DFT code for the band gap and the permittivities, and pydefect 0.10.1 for the correction", "known_error": "This sort of defect wasn't checked systematically, but donors' levels deeper than 0.1 eV were 0.3 eV from measured ones on average, and anion vacancies' 0.5 eV; those tests had no larger supercell and no relaxation in the hybrid."}, "notes": ["Charges from +4 to −4 were calculated, in a supercell of 56 atoms whose images lie 9.8 Å apart. There, at one mean-value k-point, away from Γ, VASP relaxed 112 defect structures with PBEsol, and then, with r²SCAN, the best at each charge that the defect held. A relaxation stops, often at its first step in the second functional, once it is predicted to gain under 4 meV more in the first or 8 meV in the second, and that gain is counted. One that runs out of steps may have up to 50 meV left. The size correction (after Kumagai and Oba) uses a static permittivity of 13.0 to 16.5 by axis.", "Each charge's spin was chosen at a k-point that splits degenerate levels, and in PBEsol unless another came close there, so a higher one may be the true one. Only its likeliest places were calculated, so a lower one may have been missed. Only the nearest neighbours are listed, so longer bonds may be left out.", "The remaining notes are on the crystal's structure and ground state.", "In a wide-gap oxide of Ti, V, Nb, Ta, Mo or W, the gap in r²SCAN is typically 0 to 15% below the measured edge of absorption, by our tests."], "caution": "Some of these results are doubtful; see the notes after them.", "values": {"host_band_gap_eV": 5.76, "stable_charges": [4, 3, 2, 1, 0, -1, -2, -3], "transition_levels": [{"charges": "+4/+3", "above_valence_band_eV": 2.26, "below_conduction_band_eV": 3.51}, {"charges": "+3/+2", "above_valence_band_eV": 3.62, "below_conduction_band_eV": 2.15}, {"charges": "+2/+1", "above_valence_band_eV": 4.38, "below_conduction_band_eV": 1.38}, {"charges": "+1/0", "above_valence_band_eV": 4.91, "below_conduction_band_eV": 0.86}, {"charges": "0/-1", "above_valence_band_eV": 4.98, "below_conduction_band_eV": 0.78}, {"charges": "-1/-2", "above_valence_band_eV": 5.43, "below_conduction_band_eV": 0.33}, {"charges": "-2/-3", "above_valence_band_eV": 5.74, "below_conduction_band_eV": 0.02}], "capture_of_a_carrier": {"charge_before": 4, "captures": "electron", "zero_phonon_line_eV": 3.51, "relaxation_energy_eV": 1.1, "mean_phonon_energy_meV": 70, "huang_rhys_factor": 15.7, "classical_barrier_to_nonradiative_capture_eV": 1.32, "emission_peak_if_radiative_eV": 2.41, "emission_width_at_300_K_eV": 0.7}}, "structure": {"cell": {"a": 6.148, "b": 7.682, "c": 11.873, "beta": 117.45}, "sites": [["Ba", "4e", 0.0251, -0.0011, 0.3007], ["Ba", "4e", 0.3069, 0.1594, 0.0743], ["Ti", "4e", 0.3434, 0.72, 0.0828], ["O", "4e", 0.1424, 0.6755, 0.6375], ["O", "4e", 0.2591, 0.6813, 0.4281], ["O", "4e", 0.2791, 0.0091, 0.5655], ["O", "4e", 0.3336, 0.2397, 0.8116]], "relaxed_in": "r²SCAN", "starting_structure": "a measured one from the Crystallography Open Database"}, "ground_state": {"method": "r²SCAN", "program": "our DFT code", "energy_above_hull_meV_per_atom": 0, "magnetic_order": "none"}, "notes_on_the_results": {"notes": ["VASP then relaxed the perfect cell and nine of the defect's structures in HSE06, on the same lattice. The perfect cell's atoms moved by up to 0.03 Å, which gained 0.06 eV, and the defect's structures were given the same moves beforehand. The valence-band top is the perfect cell's highest level, moved by r²SCAN's step from its k-point to the true top. The gap of 5.76 eV is HSE06's by our DFT code on r²SCAN's structure, plus the 0.03 eV by which relaxing widened it at the cell's k-point.", "With r²SCAN, VASP also relaxed the states that are stable or nearly so in a larger supercell, of 112 atoms whose images lie 13.1 Å apart, and corrected them likewise. That changed their energies by −0.14 eV at +4, −0.09 eV at +3, −0.10 eV at +2, −0.09 eV at +1, +0.02 eV at 0, +0.04 eV at −1, −0.03 eV at −2, +0.10 eV at −3 and +0.01 eV at −4. HSE06 wasn't run in that cell, and its energies at those charges are given the same changes. A still larger cell might move a level by up to as much again, either way.", "As the Fermi level rises through the gap, the defect's charge goes from +4 to +3, then +2, then +1, then 0, then −1, then −2, then −3. (+4/+3) lies 2.26 eV above the valence-band top and 3.51 eV below the conduction-band bottom. (+3/+2) lies 3.62 eV above the valence-band top and 2.15 eV below the conduction-band bottom. (+2/+1) lies 4.38 eV above the valence-band top and 1.38 eV below the conduction-band bottom. (+1/0) lies 4.91 eV above the valence-band top and 0.86 eV below the conduction-band bottom. (0/−1) lies 4.98 eV above the valence-band top and 0.78 eV below the conduction-band bottom. (−1/−2) lies 5.43 eV above the valence-band top and 0.33 eV below the conduction-band bottom. (−2/−3) lies 5.74 eV above the valence-band top and 0.02 eV below the conduction-band bottom.", "Counting from the valence-band top, the study from r²SCAN's energies, in HSE06's gap of 5.73 eV on r²SCAN's structure, has (+4/+3) at 2.41 eV; (+3/+2) at 3.55 eV; (+2/+1) at 4.24 eV; (+1/0) at 4.75 eV; (0/−1) at 4.95 eV; (−1/−2) at 5.45 eV; (−2/−3) at 5.66 eV.", "At a charge of +4, it has 5 O at 1.83 to 1.96 Å, and 2 O atoms have moved 1.0 Å towards it. At a charge of +3, with one unpaired electron and 85% of the atoms' spin on one Ti, it has 5 O at 1.88 to 2.06 Å, and 2 O atoms have moved 0.8 to 0.9 Å towards it. At a charge of +2, with two unpaired electrons and 78% of the atoms' spin on one Ti, it has 5 O at 2.04 to 2.18 Å, and 2 O atoms have moved 0.7 to 0.8 Å towards it. At a charge of +1, with three unpaired electrons and 72% of the atoms' spin on one Ti, it has 5 O at 2.09 to 2.30 Å, and 2 O atoms have moved 0.6 to 0.7 Å towards it. At a charge of 0, with two unpaired electrons and 56% of the atoms' spin on one Ti, it has 4 O at 1.98 to 2.08 Å, and 3 O atoms have moved 0.6 to 0.7 Å off their sites.", "At a charge of −4 it can rearrange, but the best such structure that was found misses being stable by 0.28 eV where it comes nearest: it has 4 O at 1.88 to 2.16 Å, and 2 O atoms have moved 1.2 to 1.3 Å off their sites.", "The defect's own relaxation in HSE06 gained 0.05 eV at +4, 0.05 eV at +3, 0.08 eV at +2, 0.07 eV at +1, 0.04 eV at 0, 0.06 eV at −1, 0.31 eV at −2, 0.13 eV at −3 and 0.08 eV at −4.", "At a charge of +4 the defect can capture an electron from the conduction-band bottom, which frees 3.51 eV. The atoms then move, by 2.3 amu^½ Å in mass-weighted distance, and give 1.10 eV to phonons, so the emission peaks at 2.41 eV. Of that relaxation, 0.48 eV is the correction for the cell's size, mostly for the ions' polarisation beyond it. The motion and its forces are only those within the cell. By the forces that set off that motion, the phonons' mean energy is 70 meV, and so the Huang–Rhys factor is 16. That makes the band 0.65 eV wide at half its height in the cold, and 0.70 eV at 300 K. The two states' parabolas cross 1.3 eV up, which is the classical barrier to capture without light. Any error in HSE06's gap passes into these energies. Stiff modes rule the phonons' mean energy, so the Huang–Rhys factor is a lower bound. This isn't the light of a transition within Ti's own d or f shells, which wasn't calculated. In our one test, HSE06 put the emission of C in GaN 0.6 eV too low.", "At a charge of +4, +2, +1, 0, −2 and −4 at least one starting structure didn't settle, or rearranged the whole cell, and is left out. Where Ti has a partly filled d or f shell, its levels are less sure, since its starting structures and spins come from semilocal functionals, and a hybrid too can misplace such a shell. That near the conduction-band bottom, and at so high a charge, (−2/−3) may not lie in the gap at all, given the error of the correction for the cell's size.", "In r²SCAN another spin lay about as low at a charge of +1, 0, −1 and −3. The hybrid may not have been run with that spin, so such a charge may be more stable than it seems here.", "The charge 0 is stable by only 0.04 eV, which is within this method's error, so it may not be stable at all. In the study in r²SCAN, the last electron at a charge of −1, −2 and −3 is bound hardly more deeply, if at all, than one that traps itself in the perfect crystal, which gains 0.67 eV with its self-interaction avoided. So it may belong or pass to the host, and those charges may not be stable. In such a compound of Ti, HSE06's gap may be too wide as well as too narrow, and the levels' depths err with it."]}, "run_times": {"this_property": ["Our DFT code, r²SCAN single point (28 atoms, 24 k-points): 14 s on 4 vCPUs (AMD EPYC).", "Our DFT code, HSE06 single point with band energies (28 atoms, 12 k-points, bands at 7 k-points): 4.8 min on 16 vCPUs (AMD EPYC).", "Our DFT code, r²SCAN single point with band energies (28 atoms, 40 k-points, bands at 4 k-points): 10 s on 16 vCPUs (AMD EPYC).", "Our DFT code, r²SCAN DFPT Γ-point phonons, permittivity and Born charges with their ground state (28 atoms, 24 k-points, further k-points of its own for the field's response): 1.8 min on 16 vCPUs (AMD EPYC).", "pydefect, finite-size charge corrections, 124 runs: 2 to 4 s each on 4 vCPUs, summing to 4.5 min.", "Its runs, timed or not, include those on the perfect crystal, and the semilocal search for the defect's structures."]}}